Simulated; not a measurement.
{"formula": "Mn3Pd4Cu", "space_group": "Fmmm", "property": "orbital make-up of the electronic states", "method": {"name": "r²SCAN, with Löwdin's projections of the states", "program": "our DFT code", "known_error": "In our tests on 61 crystals, our DFT code and VASP agreed within 0.05 eV on a centre and 1 point on a share nine times in ten, but another choice of orbitals often changes a share by 10 to 60% of itself, and typically moves a centre by 0.1 eV, or by 0.3 for an early metal's d and 0.7 for a metal's p."}, "notes": ["Our DFT code projects the states on free atoms' orbitals, made orthogonal by Löwdin's method, and our own script averages over energy, so counts and shares are approximate.", "A shell's centre is the mean energy of the middle 80% of its filled states, over all its element's atoms, and its marks are the means around their 10% and 90% points. Its count includes its share of the bonds, so a formally empty shell has one too.", "Energies are from the Fermi level, and states are counted down to −12 eV. A shell may have gaps between its marks, so its centre is a mean and needn't be a level. Weight in a distant band can pull a mark far out, and the centre too.", "Densities of states are of both spins, and are converged to about 5%, except beside narrow peaks and in dips. Those at the Fermi level are averaged over about 0.1 eV, so beside a steep edge they take in its tail.", "The remaining notes are on the crystal's structure and ground state.", "r²SCAN can give a metal moments that are too large, or that the real one lacks, and can choose the wrong order.", "r²SCAN's large moments on Mn made several metals' volumes over 5% too large in our tests."], "caution": "Some of these results are doubtful; see the notes after them.", "structure": {"cell": {"a": 5.676, "b": 7.153, "c": 11.329}, "sites": [["Mn", "4a", 0, 0, 0], ["Mn", "8i", 0, 0, 0.2545], ["Pd", "16j", 0.25, 0.25, 0.1242], ["Cu", "4b", 0, 0, 0.5]], "relaxed_in": "r²SCAN", "starting_structure": "a calculated one from the Alexandria database"}, "values": {"filled_shells": {"Mn 3d": {"electrons_per_atom": 5.4, "centre_eV": -3.26, "lower_mark_eV": -4.9, "upper_mark_eV": -1.4}, "Pd 4d": {"electrons_per_atom": 9.4, "centre_eV": -3.11, "lower_mark_eV": -4.9, "upper_mark_eV": -1.3}, "Cu 3d": {"electrons_per_atom": 9.8, "centre_eV": -2.29, "lower_mark_eV": -3.9, "upper_mark_eV": -1.2}}, "states_at_the_fermi_level_per_eV_per_atom": 0.23, "mean_states_per_eV_per_atom_in_ranges_from_the_fermi_level": {"−1.5 to 0 eV": 0.84, "−0.3 to 0 eV": 0.28, "0 to 0.3 eV": 0.19, "0 to 1.5 eV": 0.35}, "shares_at_the_fermi_level_percent": {"Mn 3d": 24, "Pd 4d": 16, "Cu 3d": 6, "the rest": 54}, "states_at_the_fermi_level_per_eV_per_atom_of_its_element": {"Mn 3d": 0.15, "Pd 4d": 0.076, "Cu 3d": 0.1}}, "ground_state": {"method": "r²SCAN", "program": "our DFT code", "energy_above_hull_meV_per_atom": 0, "magnetic_order": "antiferromagnetic"}, "notes_on_the_results": {"notes": ["Within 1.5 eV of the Fermi level the density of states, per eV and atom and averaged over about 0.1 eV, is highest (1.48) at the lower end of that range. Within 1.5 eV of the Fermi level it is lowest (0.12) at +0.70 eV.", "The rest of the states lies in shells that aren't named, such as most elements' outer s, or in no orbital, as between the atoms. At the Fermi level it is so large that the named shells are a poor description. Most metals' empty p shells aren't projected on, so their neighbours' counts and shares take in part of that weight.", "The remaining notes are on the crystal's structure and ground state.", "The crystal's relaxation began in space group I4/mmm with 8 atoms in the primitive cell, and didn't keep that symmetry.", "Against the structure on which the magnetic orders were first compared, the lowest one's relaxation strains the crystal by up to 12.9%."]}, "run_times": {"this_property": ["Our DFT code, r²SCAN single point with density of states (16 atoms, 6×6×6 k-mesh, 1,452-point k-mesh for the density of states, spin-polarised): 2.4 min on 16 vCPUs (AMD EPYC)."]}}